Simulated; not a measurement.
{"formula": "SrAg2TiS4", "space_group": "I222", "property": "Bader charges", "method": {"name": "r²SCAN, with Bader's analysis of the density", "program": "our DFT code", "known_error": "In our tests on over 100 crystals, our DFT code's and VASP's mean charges of an element differed by 0.01 e in the median, and by about 0.3 e at most, in perchlorates, where our DFT code's match a calculation with all the electrons."}, "notes": ["A Bader charge is not an oxidation state: in a salt it's usually smaller, and in an alloy it also counts how the atoms share the space.", "Our own script averages the atoms' charges, and gives any maximum of the density on a bond between two like atoms of a non-metal or metalloid to those atoms.", "The remaining notes are on the crystal's structure and ground state.", "r²SCAN puts Cu's and Ag's filled d levels too high, so such a compound's gap is typically 0.6 to 1.1 eV too narrow, and can close."], "values": {"mean_charges_e": {"Ag": 0.4, "Sr": 1.6, "Ti": 1.8, "S": -1.05}, "mean_basin_volumes_Å3": {"Ag": 20.5, "Sr": 19.9, "Ti": 10.0, "S": 28.0}}, "structure": {"cell": {"a": 6.631, "b": 7.078, "c": 7.799}, "sites": [["Ag", "4i", 0, 0, 0.3118], ["Sr", "2b", 0.5, 0, 0], ["Ti", "2d", 0, 0.5, 0], ["S", "8k", 0.1899, 0.3065, 0.1687]], "relaxed_in": "r²SCAN", "starting_structure": "a calculated one from the Alexandria database"}, "ground_state": {"method": "r²SCAN", "program": "our DFT code", "energy_above_hull_meV_per_atom": 17, "magnetic_order": "none"}, "run_times": {"this_property": ["Our DFT code, r²SCAN single point with Bader charges (8 atoms, 6×6×6 k-mesh): 17 s on 4 vCPUs (AMD EPYC)."]}}